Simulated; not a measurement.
{"material": "A free film of rutile (P4₂/mnm) TiO2 with (110) faces, 4 layers of cations thick, at its crystal's own lattice, bare", "series": ["A free film of a compound in the phase rutile (P4₂/mnm) with (110) faces, 4 layers of cations thick, at its crystal's own lattice, bare. What changes is the compound.", "A free film of rutile (P4₂/mnm) TiO2 with (110) faces, at its crystal's own lattice, bare. What changes is the thickness.", "A free film of rutile (P4₂/mnm) TiO2 with (110) faces, 4 layers of cations thick, bare. What changes is the strain.", "A free film of TiO2, about 1.5 nm thick, at its crystal's own lattice, bare. What changes is the phase and its face."], "method": "Plane-wave PAW DFT in VASP 6.6.1, with static nuclei and a 600 eV cutoff, on a neutral periodic film of Ti8O16 with 14 Å of vacuum and a dipole correction. It was cut from the crystal's r²SCAN+rVV10 structure (indexed on a cell of 4.584, 4.584 and 2.951 Å at 90.0°, 90.0° and 90.0°), with a face of 2.951 × 6.483 Å at 90.0°. Energies are on a 4×1 k-mesh that is shifted off Γ. Levels are on a 4×2 one with Γ, which can miss a band's edge, and so are HSE06's energies, as differences from r²SCAN+rVV10's. One-shot HSE06 is HSE06's energy and levels on r²SCAN+rVV10's orbitals, without self-consistency. There is no vibrational energy, substrate or electrode. The learned potential PET-MAD, with an electrostatic term of ours, relaxed 121 arrangements of a face on 1 cut between the layers of cations, with the inside held, and then 10 whole films. With its steps, r²SCAN+rVV10 relaxed 1 structure. No larger cell was searched, and no other phase unless the film fell into it. Every atom was free, with no symmetry. The other functionals' values are single points on that structure and on its crystal's. By our own marks, a film keeps its phase if at most a twentieth of its middle layers' bonds break, as few are new, and as vectors they lie within 0.35 Å of the crystal's on average. A bond that moves by over 1.2 Å counts as broken.", "known_errors": ["r²SCAN+rVV10's bare surface energies, as means over Wulff shapes, against 17 measured on oxides, nearly all by calorimetry on powders: 28% off on average (our mark is 25%), and 7 are too large in size; the changes between them are 79% off (mark 50%), and 37 of 49 go the right way. This missed our marks. The measurements disagree too: monoclinic ZrO2 has 3.45 J/m² by its heat of solution (Radha et al., 2009), and 1.93 by that of adsorbing water (Drazin and Castro, 2015).", "r²SCAN+rVV10's shifts of the outer atoms, against 18 from diffraction on TiO2, Al2O3, MgO and ZnO: 64% off on average (our mark is 40%), and 12 are too large in size; 16 of 18 have the right sign. This missed our marks.", "The crystals' ionisation energies in HSE06, one-shot or self-consistent, against 9 from photoemission on oxides and GaN: 7% off on average (our mark is 10%), and 3 are too large in size; the changes between them are 71% off (mark 50%), and 24 of 27 go the right way. This missed our marks.", "A search with twice the effort, from another seed, found a lower form, by over 0.02 J/m², in 0 of 40 bare films that keep their phase. The largest gain was 0.00 J/m², or 0% of their mean surface energy.", "The records give the forms so found, but a film with no such start may have missed as much.", "In PBEsol, Quantum ESPRESSO's energies for each area differ from VASP's by 1.1% on average, in 82 of our bare films.", "On average over the 83 of our bare TiO2 films that had both, one-shot HSE06 differs from self-consistent HSE06 by 1.2% in the energy for each area, -0.04 eV (-0.4%) in the ionisation energy and +0.40 eV (+10.1%) in the gap.", "All these functionals put the anatase, brookite and α-PbO₂-type crystals under rutile, but calorimetry has the first two 27 and 7 meV per cation over it (Ranade et al., 2002), so comparisons of TiO2's phases are biased against rutile."], "thickness_at_the_crystal's_density_nm": 1.3, "r²SCAN+rVV10_phase": "Of the 30 bonds that its middle has as cut, it has broken 0, and it has made 0 new. As vectors they lie 0.19 Å from the crystal's. The coordination there is 5.5. So it keeps its phase.", "energies": {"about": "The film's energy over that of its crystal, for the area of its two faces, so it's their mean.", "surface_energy_J_per_m2": {"r²SCAN+rVV10": 0.834, "r²SCAN": 0.597, "PBEsol": 0.523, "LDA": 0.771, "one-shot HSE06": 0.463, "HSE06": 0.478, "spread_as_percent_of_the_main_value": 44}, "the_compound's_usual_phase": "rutile (P4₂/mnm)", "the_film's_energy_over_that_phase's_crystal_meV_per_cation": {"r²SCAN+rVV10": 248.9, "r²SCAN": 178.2, "PBEsol": 156.2, "LDA": 230.0, "one-shot HSE06": 138.1, "HSE06": 142.5}}, "r²SCAN+rVV10_stress": {"about": "The film's stress beyond its crystal's, as the mean of its two faces. It's positive where a face would shrink, and x is along the cell's first axis.", "surface_stress_N_per_m": {"xx": 1.64, "yy": 2.19, "xy": 0.01}}, "levels_eV": {"the_top's_vacuum_over_the_bottom's": {"r²SCAN+rVV10": 0.0, "r²SCAN": 0.0, "PBEsol": 0.0, "LDA": 0.0, "HSE06": 0.0}, "about_the_edges": "Against the vacuum beside each face. The film's own edges are its last filled and first empty levels, wherever in the film they lie. The crystal's edges are those of the bulk, placed by the mean potential at the middle layers' cations, so they leave out surface states and confinement.", "the_film's_own_edges": {"r²SCAN+rVV10": {"top": {"ionisation_energy": 7.71, "electron_affinity": 5.24}, "bottom": {"ionisation_energy": 7.71, "electron_affinity": 5.24}, "gap": 2.47}, "one-shot HSE06": {"top": {"ionisation_energy": 8.4, "electron_affinity": 4.33}, "bottom": {"ionisation_energy": 8.4, "electron_affinity": 4.33}, "gap": 4.07}, "HSE06": {"top": {"ionisation_energy": 8.46, "electron_affinity": 4.81}, "bottom": {"ionisation_energy": 8.46, "electron_affinity": 4.81}, "gap": 3.65}}, "the_crystal's_edges": {"r²SCAN+rVV10": {"top": {"ionisation_energy": 7.47, "electron_affinity": 5.27}, "bottom": {"ionisation_energy": 7.47, "electron_affinity": 5.27}, "gap": 2.2}, "one-shot HSE06": {"top": {"ionisation_energy": 8.15, "electron_affinity": 4.34}, "bottom": {"ionisation_energy": 8.15, "electron_affinity": 4.34}, "gap": 3.81}, "HSE06": {"top": {"ionisation_energy": 8.21, "electron_affinity": 4.83}, "bottom": {"ionisation_energy": 8.21, "electron_affinity": 4.83}, "gap": 3.38}}}, "r²SCAN+rVV10_structure": {"about": "Coordinations are Hoppe's effective ones, with their weighted bond lengths. An anion's charge is Bader's, with its hydrogens'. A face's anions are those down to 1.2 Å under its outer layer of cations.", "space_group_within_0.05_A": "Pmma", "its_cut_leaves_two_like_faces": true, "the_crystal": {"coordination": 6.0, "bond_A": 1.954, "bader_charge_e": 2.37, "anions": ["4 O on 3 cations at 1.95 Å, -1.18 e"]}, "layers_of_cations_from_the_top": {"coordination": [5.0, 5.5, 5.5, 5.0], "bond_A": [1.916, 1.939, 1.939, 1.916], "bader_charge_e": [2.31, 2.34, 2.34, 2.31]}, "spacings_between_them_A": [3.255, 3.357, 3.255], "their_changes_from_the_crystal's_percent": [0.4, 3.6, 0.4], "each_face's_anions_and_any_foreign_ones_inside": {"top": ["1 O on 2 cations at 1.81 Å, -1.02 e", "2 O on 3 cations at 1.97 Å, -1.21 e"], "bottom": ["1 O on 2 cations at 1.81 Å, -1.02 e", "2 O on 3 cations at 1.97 Å, -1.21 e"]}, "cell_A": [[2.951, 0.0, 0.0], [0.0, 6.483, 0.0], [0.0, 0.0, 26.5]], "fractional_positions": {"O": "0.0010 0.9988 0.7353; 0.5009 0.6874 0.6902; 0.5010 0.3098 0.6901; 0.0008 0.9987 0.6391; 0.0007 0.4991 0.6096; 0.5007 0.1963 0.5628; 0.5008 0.8020 0.5628; 0.0006 0.4992 0.5129; 0.0006 0.9992 0.4871; 0.5007 0.3020 0.4372; 0.5006 0.6963 0.4371; 0.0005 0.9992 0.3904; 0.0006 0.4986 0.3609; 0.5006 0.8097 0.3099; 0.5005 0.1873 0.3098; 0.0004 0.4987 0.2647", "Ti": "0.5011 0.9985 0.6954; 0.0009 0.4986 0.6769; 0.0006 0.9993 0.5710; 0.5005 0.4994 0.5557; 0.5005 0.9995 0.4443; 0.0006 0.4993 0.4290; 0.0004 0.9985 0.3231; 0.5003 0.4984 0.3046"}}, "run_times": ["a crystal's r²SCAN+rVV10 relaxation in VASP, with steps from PET-MAD, 2 runs (6 atoms): 218 to 370 s each on 8 vCPUs (AMD EPYC, Intel Xeon).", "a search of the faces with the learned potential PET-MAD, 2 runs (24 atoms): 127 to 359 s each on 16 vCPUs (AMD EPYC, Intel Xeon).", "a film's r²SCAN+rVV10 relaxation in VASP, with steps from PET-MAD (24 atoms): 396 s on 8 vCPUs (Intel Xeon).", "a film's single points in VASP, in r²SCAN+rVV10, r²SCAN, PBEsol and the LDA, with Bader's charges by critic2 (24 atoms): 628 s on 8 vCPUs (AMD EPYC).", "a film's one-shot HSE06 single point in VASP, after one in r²SCAN+rVV10 (24 atoms): 349 s on 16 vCPUs (AMD EPYC).", "a film's HSE06 single point in VASP, after one in r²SCAN+rVV10 (24 atoms): 3,894 s on 16 vCPUs (AMD EPYC).", "a crystal's single points in VASP, in r²SCAN+rVV10, r²SCAN, PBEsol and the LDA, with Bader's charges by critic2, 2 runs (6 atoms): 115 to 170 s each on 8 vCPUs (AMD EPYC).", "a crystal's one-shot HSE06 single point in VASP, after one in r²SCAN+rVV10, 2 runs (6 atoms): 105 to 351 s each on 8 vCPUs (AMD EPYC).", "a crystal's HSE06 single point in VASP, after one in r²SCAN+rVV10 (6 atoms): 1,236 s on 16 vCPUs (AMD EPYC).", "a crystal's HSE06 single point in VASP, after one in r²SCAN+rVV10 (6 atoms): 2,179 s on 32 vCPUs (AMD EPYC).", "a crystal's r²SCAN+rVV10 relaxation in VASP, with steps from PET-MAD, 2 runs (12 to 24 atoms): 394 to 976 s each on 16 vCPUs (AMD EPYC, Intel Xeon)."]}